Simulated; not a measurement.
{"property": "how strain changes a hop's barrier", "host": "SiGe ordered as zinc blende", "formula": "SiGe", "defect": "an interstitial Na", "symbol": "Na_i", "method": "Plane-wave PAW DFT, in a supercell of 256 sites with one k-point away from Γ, Gaussian smearing of 0.01 eV and no symmetry, at 0 K and without vibrations, dispersion or spin–orbit coupling. The starts are the lowest form and the highest saddle of the lowest path for long-range travel that a search with elastic bands had found in r²SCAN, without strain and with an older build. r²SCAN relaxed the atoms to 0.005 eV/Å without strain, and to 0.01 at each strain of the series. The saddle, to twice those forces, came from a minimum-mode search that tested its curvature and order once but not its ends, and was mostly followed by relaxations across that mode and our own Newton steps along it. HSE06 and PBEsol each moved the atoms again, without strain. Each method has its own lattice and elastic constants, and its cutoff's middle is 450 eV in r²SCAN, 390 eV in HSE06 and 390 eV in PBEsol. Each relaxed cell was searched for lower electronic states. A strained one starts from the unstrained structure and magnetic order, so another form may come lower under strain. Dipoles come from the stress less the perfect supercell's, averaged over the defect's own symmetry. Charged formation energies have Kumagai and Oba's correction, with r²SCAN's static permittivity and its slope in the strain. Their dipoles take the band edge's own slope, in place of the program's estimated offset. A barrier is a plain difference of energies.", "known_error": "This kind missed its check against measurements. The main methods missed five measured migration volumes, all small, by 93% of their mean size on average. Only one was in a host with a gap, germanium, where r²SCAN has the right sign but over twice the size. No saddle's anisotropy was checked. A migration volume can depend on the supercell's size, mostly in oxides and Ge. In r²SCAN a larger supercell changed 13 of 77 migration volumes by over 10% and 0.5 Å³, with a median of 19% among those. Ten of them were among the 32 in oxides, and two among the five in Ge.", "definitions": "Strain and stress are positive in tension. The conventional cell's a lies along x and its b in the plane of x and y, and tensors are listed as xx, yy, zz, yz, xz and xy. The elastic dipole is minus the formation energy's slope in the strain, with the atoms' chemical potentials fixed. The relaxation volume is that energy's slope in the pressure, where 1 Å³ is 6.24 meV/GPa. It's the crystal's change of volume at a fixed number of sites. An atom's listed neighbours are only its nearest, and may leave out bonds that are over about a tenth longer. A charged defect's values depend on where its electrons go, and have the Fermi level tied to the valence band's top unless they name the conduction band. Where a strain splits either edge, dipoles and slopes take its mean. The barrier is the saddle's energy over the lowest form's, which needn't lie beside it, and leaves out the defect's formation. The migration dipole is the saddle's less the mean over the lowest form's orientations, and a positive migration volume means that pressure raises the barrier. Under biaxial strain the crystal is a film on the named plane with a free face, and under uniaxial stress a bar along the named direction with free sides, both by linear elasticity. Slopes are for the printed orientation under each equivalent plane or direction. The series takes at each sign the one that lowers the energy most, as if the defect could turn, and does so for the form and the saddle separately, so it gives the easiest copy of this hop, which needn't be enough for long-range travel. The barrier's slopes hold only while a strain splits the lowest form's orientations by less than kT.", "notes": ["This charge needn't be the stable one at a given Fermi level."], "host_crystal": {"space_group": "F-43m", "a_b_c_Å": {"r²SCAN": [5.547, 5.547, 5.547], "HSE06": [5.551, 5.551, 5.551], "PBEsol": [5.54, 5.54, 5.54]}, "volume_per_atom_Å3": {"r²SCAN": 21.33, "HSE06": 21.38, "PBEsol": 21.25}, "bulk_modulus_GPa": {"r²SCAN": 84, "HSE06": 85, "PBEsol": 81}, "elastic_constants_in_r²SCAN_GPa": {"C11": 149, "C12": 52, "C44": 77}, "band_gap_eV": {"r²SCAN": 0.77, "HSE06": 1.1, "PBEsol": 0.46}, "gap_under_pressure_meV_per_GPa": {"r²SCAN": -17.5, "HSE06": -17.6, "PBEsol": -19.4}}, "lowest_form": {"charge": 1, "net_spin_μB": 0, "structure_in_r²SCAN": {"point_group_within_0.04_Å": "-43m", "in_words": "One Na lies between the sites, with 4 Ge at 2.55 Å and 6 Si at 2.83 Å.", "nearest_atoms_Å": ["Na 0.00 0.00 0.00", "Ge -1.47 -1.47 -1.47", "Ge 1.47 1.47 -1.47", "Ge 1.47 -1.47 1.47", "Ge -1.47 1.47 1.47", "Si 0.00 0.00 2.83", "Si 0.00 0.00 -2.83", "Si 0.00 -2.83 0.00", "Si 2.83 0.00 0.00", "Si -2.83 0.00 0.00", "Si 0.00 2.83 0.00"]}, "Bader_charges_and_volumes_in_r²SCAN": "Na +0.78 e and 6.9 Å³; the perfect host's Ge -0.35 e and 23.4 Å³; the perfect host's Si +0.35 e and 19.2 Å³", "elastic_dipole_eV": {"r²SCAN": [8.7, 8.7, 8.7, 0.0, 0.0, 0.0], "HSE06": [8.5, 8.5, 8.5, 0.0, 0.0, 0.0], "PBEsol": [8.3, 8.3, 8.3, 0.0, 0.0, 0.0]}, "relaxation_volume_Å3": {"r²SCAN": 16.5, "HSE06": 15.9, "PBEsol": 16.4}, "relaxation_volume_with_the_Fermi_level_at_the_conduction_band_Å3": {"r²SCAN": 13.6, "HSE06": 13.1, "PBEsol": 13.3}}, "saddle": {"charge": 1, "net_spin_μB": 0, "structure_in_r²SCAN": {"point_group_within_0.04_Å": "3m", "in_words": "One Na lies between the sites, with 3 Ge at 2.50 Å and 3 Si at 2.50 Å.", "nearest_atoms_Å": ["Na 0.00 0.00 0.00", "Ge -2.25 -0.78 -0.78", "Ge 0.78 2.25 -0.78", "Si -0.78 0.78 -2.25", "Ge 0.78 -0.78 2.25", "Si -0.78 -2.25 0.78", "Si 2.25 0.78 0.78"]}, "Bader_charges_and_volumes_in_r²SCAN": "Na +0.77 e and 7.2 Å³", "elastic_dipole_eV": {"r²SCAN": [10.8, 10.8, 10.8, -3.4, 3.4, 3.4], "HSE06": [10.6, 10.6, 10.6, -3.3, 3.3, 3.3], "PBEsol": [10.2, 10.2, 10.2, -3.1, 3.1, 3.1]}, "relaxation_volume_Å3": {"r²SCAN": 20.5, "HSE06": 19.9, "PBEsol": 20.2}, "relaxation_volume_with_the_Fermi_level_at_the_conduction_band_Å3": {"r²SCAN": 17.7, "HSE06": 17.0, "PBEsol": 17.1}}, "hop": {"largest_moves_between_its_ends": "Na by (1.4, -1.4, -1.4) Å", "barrier_eV": {"r²SCAN": 1.1, "HSE06": 1.09, "PBEsol": 1.01}, "migration_dipole_eV": {"r²SCAN": [2.1, 2.1, 2.1, -3.4, 3.4, 3.4], "HSE06": [2.1, 2.1, 2.1, -3.3, 3.3, 3.3], "PBEsol": [1.9, 1.9, 1.9, -3.1, 3.1, 3.1]}, "migration_volume_Å3": {"r²SCAN": 4.0, "HSE06": 3.9, "PBEsol": 3.8}, "slopes_of_the_barrier": {"meV_per_%_of_biaxial_strain": {"(0 0 1), (0 1 0), (1 0 0)": {"r²SCAN": -28, "HSE06": -27, "PBEsol": -24}}, "meV_per_%_of_strain_under_uniaxial_stress": {"[1 1 0], [0 1 -1], [1 0 1]": {"r²SCAN": -48, "HSE06": -47, "PBEsol": -44}, "[1 -1 0], [1 0 -1], [0 1 1]": {"r²SCAN": 21, "HSE06": 21, "PBEsol": 21}}}, "classical_rates_with_an_assumed_prefactor_of_1e13_per_s": {"at_400_°C": {"log10_of_hops_per_s": {"r²SCAN": 4.7, "HSE06": 4.9, "PBEsol": 5.4}, "factor_at_1_GPa_of_pressure": {"r²SCAN": 0.65, "HSE06": 0.66, "PBEsol": 0.66}, "range_of_the_methods_in_decades": 0.7}, "at_1000_°C": {"log10_of_hops_per_s": {"r²SCAN": 8.6, "HSE06": 8.7, "PBEsol": 9.0}, "factor_at_1_GPa_of_pressure": {"r²SCAN": 0.79, "HSE06": 0.8, "PBEsol": 0.8}, "range_of_the_methods_in_decades": 0.4}}}, "agreement_of_the_methods": "Each of the defect's volumes and slopes has 3 methods. Of the 8 that aren't close to zero, they agree on every sign, and their range is a median 4% of the largest size.", "series_in_r²SCAN": {"hydrostatic_pressure": {"volume_change_%": [-1.5, 0.0, 1.5], "pressure_GPa": [1.31, 0.0, -1.22], "lowest_form": {"mean_distance_from_Na_to_its_4_nearest_Ge_Å": [2.539, 2.55, 2.562]}, "saddle": {"mean_distance_from_Na_to_its_3_nearest_Ge_Å": [2.49, 2.502, 2.514]}, "barrier_eV": [1.136, 1.104, 1.072]}, "biaxial_strain_on_(0 0 1)_unless_another_is_named": {"strain_%": [-2.0, -1.0, 0.0, 1.0, 2.0], "stress_GPa": [-3.53, -1.7, 0.0, 1.59, 3.07], "volume_change_per_unit_strain": 1.3, "lowest_form": {"mean_distance_from_Na_to_its_4_nearest_Ge_Å": [2.53, 2.54, 2.55, 2.56, 2.57]}, "saddle": {"mean_distance_from_Na_to_its_3_nearest_Ge_Å": [2.482, 2.492, 2.502, 2.513, 2.523]}, "barrier_eV": [1.154, 1.131, 1.104, 1.075, 1.044]}, "uniaxial_stress_along_[1 1 0]_unless_another_is_named": {"strain_%": [-1.0, 0.0, 1.0], "stress_GPa": [-1.63, 0.0, 1.55], "volume_change_per_unit_strain": 0.63, "lowest_form": {"mean_distance_from_Na_to_its_4_nearest_Ge_Å": [2.545, 2.55, 2.555]}, "saddle": {"direction": ["[1 -1 0]", null, "[1 1 0]"], "mean_distance_from_Na_to_its_3_nearest_Ge_Å": [2.5, 2.502, 2.51]}, "barrier_eV": [1.081, 1.104, 1.057]}}, "run_times": ["r²SCAN relaxation and search for lower states of the perfect supercell, in the DFT code (256 atoms): 131 s on 32 vCPUs (AMD EPYC).", "r²SCAN relaxation and search for lower states, in the DFT code (257 atoms): 145 s on 32 vCPUs (AMD EPYC).", "r²SCAN relaxations and searches for lower states under strain of the perfect supercell, in the DFT code, 4 runs (256 atoms): 213 to 426 s each on 32 vCPUs (AMD EPYC).", "r²SCAN relaxations and searches for lower states under strain, in the DFT code (257 atoms): 1,048 s on 32 vCPUs (AMD EPYC).", "r²SCAN saddle search and search for lower states, in the DFT code (257 atoms): 432 s on 32 vCPUs (AMD EPYC).", "r²SCAN saddle searches and searches for lower states under strain, in the DFT code (257 atoms): 1,452 s on 32 vCPUs (AMD EPYC).", "HSE06 relaxation and search for lower states of the perfect supercell, in the DFT code (256 atoms): 55 s on one H200.", "HSE06 relaxation and search for lower states, in the DFT code (257 atoms): 62 s on one H100.", "HSE06 saddle search and search for lower states, in the DFT code (257 atoms): 53 s on one H200.", "PBEsol relaxation and search for lower states of the perfect supercell, in the DFT code (256 atoms): 169 s on 16 vCPUs (AMD EPYC).", "PBEsol relaxation and search for lower states, in the DFT code (257 atoms): 143 s on 16 vCPUs (AMD EPYC).", "PBEsol saddle search and search for lower states, in the DFT code (257 atoms): 179 s on 16 vCPUs (AMD EPYC)."]}